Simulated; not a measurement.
{"formula": "CsK2P2", "space_group": "C2/m", "property": "magnetic ground state among collinear orders", "method": {"name": "r²SCAN+rVV10", "program": "dft", "known_error": "On metals with no moment on V to Ni or in an f shell in our tests, it told rightly whether a magnet has a net moment or is an antiferromagnet in 4 of 7, gave moments to 7 of 18 that have no magnetic order, and made weak magnets' moments several times too large. Its competing phases and elements may have used any of our builds. Put on one zero, their energies agreed within 0.13 meV per atom in nine of ten, but about one magnetic run in fifty ended in another state."}, "notes": ["The moments are spins alone, and a site's is that within a sphere whose radius is about 0.4 of its atom's shortest bond.", "A label such as P2 counts that element's sites, in the structure's order."], "values": {"magnetic_order": "ferrimagnetic", "kind_of_order_is_decided_in_this_method": false, "net_moment_μB_per_formula_unit": 0.5, "magnetisation_T": 0.038, "site_moments_μB": {"P2": -0.1, "P1": 0.15, "P3": 0.14}, "spin_polarisation_at_fermi_level_percent": -80}, "structure": {"cell": {"a": 18.386, "b": 7.062, "c": 9.602, "beta": 99.63}, "sites": [["Cs", "4i", 0.1334, 0, 0.3892], ["Cs", "4i", 0.3671, 0, 0.1093], ["K", "4i", 0.0687, 0, 0.7167], ["K", "4i", 0.1734, 0, 0.0318], ["K", "4i", 0.3266, 0, 0.4692], ["K", "4i", 0.4305, 0, 0.7813], ["P", "4g", 0, 0.1526, 0], ["P", "4h", 0, 0.3472, 0.5], ["P", "8j", 0.2493, 0.1526, 0.7496]], "relaxed_in": "r²SCAN+rVV10", "starting_structure": "a calculated one from the Alexandria database"}, "ground_state": {"method": "r²SCAN+rVV10", "program": "dft", "energy_above_hull_meV_per_atom": 33}, "notes_on_the_results": {"notes": ["The polarisation is averaged over about 0.1 eV, and is negative since it favours the minority spin.", "The crystal's relaxation began in space group C2/c with 10 atoms in the primitive cell, and didn't keep that symmetry.", "The magnetic order is undecided, since a rougher run with opposed spins, which are slight within the atomic spheres, ended near or below parallel spins and wasn't followed up. The values are for the lowest of the other states. Spins are parallel out to 4.91 Å, and opposed in all of the P1–P2 pairs at 4.99 Å and in none of the P3–P3 pairs at 4.99 Å. DFT often gives a metal weak moments that the real one lacks, so this one's may not be real.", "No state is clearly lower than this one, of those found from 27 collinear starts. One rougher run, whose opposed spins are slight within the atomic spheres, ended 2.2 meV per P below parallel spins, and isn't counted among the other states.", "It isn't a half-metal: the majority spin has a gap of 0.91 eV, but the Fermi level lies 0.15 eV below it."]}}